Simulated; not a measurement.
{"formula": "Ba2GeAsN", "space_group": "P2_1/m", "property": "band gap", "method": {"name": "HSE06, without phonons or spin–orbit coupling, but for the values that name the coupling", "program": "dft", "known_error": "In our tests on 27 semiconductors to which it gave under 1 eV, HSE06 missed the measured gap by 0.2 eV on average."}, "notes": ["HSE06's band edges were sought on its k-mesh, at points where the ground state's bands lie at or near their edges, and where its own levels pointed to a narrower gap. So a place that symmetry doesn't fix is usually taken from those bands, and is only rough.", "Coordinates of k are in the reciprocal axes of the conventional cell."], "structure": {"cell": {"a": 7.047, "b": 4.158, "c": 9.607, "beta": 110.07}, "sites": [["Ba", "2e", 0.197, 0.25, 0.3886], ["Ba", "2e", 0.7572, 0.25, 0.9789], ["Ge", "2e", 0.1649, 0.25, 0.709], ["As", "2e", 0.5969, 0.25, 0.2736], ["N", "2e", 0.0327, 0.25, 0.8443]], "relaxed_in": "r²SCAN+rVV10", "starting_structure": "a calculated one from the Alexandria database"}, "values": {"band_gap_eV": 0.48, "gap_type": "indirect", "valence_top_at": "near k = (0.49, 0.11, 0.03)", "conduction_bottom_at": "zone-boundary point k = (0.5, 0, −0.5)", "least_direct_gap_eV": 0.68, "least_direct_gap_at": "near k = (0.55, 0, −0.32)", "band_gap_with_spin_orbit_eV": 0.48}, "ground_state": {"method": "r²SCAN+rVV10", "program": "dft", "energy_above_hull_meV_per_atom": 95, "band_gap_eV": 0.19, "magnetic_order": "none"}, "notes_on_the_results": {"notes": ["Spin–orbit coupling doesn't change the gap in r²SCAN on this structure, and so is taken not to change HSE06's."]}, "run_times": {"this_property": ["HSE06 single point with band energies, 3 runs (10 atoms, 70 k-points): from 24 s (bands at 6 k-points) to 42 s (bands at 13 k-points) on 16 vCPUs (AMD EPYC), summing to 94 s.", "r²SCAN single point, 2 runs (10 atoms): 4 s (36 k-points) and 9 s (144 k-points) on 4 vCPUs (AMD EPYC).", "r²SCAN single point with band energies (10 atoms, 96 k-points, bands at 163 k-points): 9 s on 16 vCPUs (AMD EPYC).", "r²SCAN single point with band energies, 2 runs (10 atoms, 96 k-points): 10 s (bands at 35 k-points) and 12 s (bands at 48 k-points) on 4 vCPUs (AMD EPYC).", "r²SCAN+SOC single point with band energies (10 atoms, 60 k-points, with a search for the band edges over many further k-points): 24 s on 16 vCPUs (AMD EPYC).", "Together these used 36 vCPU-minutes.", "Of these, the runs added for a study of the band edges with spin–orbit coupling (methods run: r²SCAN, r²SCAN+SOC) used 11 vCPU-minutes.", "A calculation may also rest on runs that weren't added for it."]}}